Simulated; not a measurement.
{"material": "amorphous Ta₂Ti₂O₉ on monolayer MoS₂", "family": "amorphous insulators on monolayer channels", "design": {"channel": "MoS2", "host": "Ta", "guest": "Ti", "share": 0.5, "nitrogen": 0}, "what": "band alignment of amorphous Ta₂Ti₂O₉ and monolayer MoS₂, as the mean of 16 stacks", "method": "A stack is periodic, with one perfect trigonal prismatic sheet of 12 formula units between the two faces of a film of the insulator. The film was melted and quenched alone by the learned potential PET-MAD, with every mass set to 25 u, and four hydrogens on each face, which extra anions balance (two H₂O in an oxide). Restraints kept it within 21 Å, the anions apart, and each hydrogen on an anion near its face. That potential, with D3's dispersion, laid the sheet on the film and set the stack's height. Then r²SCAN+rVV10 relaxed its atoms for up to about eight steps at Γ, and r²SCAN at one other k-point lined up the sheet and the film's middle by the potentials at their atoms. The insulator's edges are medians over 6 cells of the glass alone, which PET-MAD quenched and r²SCAN relaxed. They are from PBE0 with 1/ε∞ of exact exchange, in one snapshot of PET-MAD's zero-point and 300 K vibrations. The sheet is cut from the 2H crystal, as r²SCAN+rVV10 relaxes that. Its edges are the free sheet's in HSE06, each moved as spin–orbit coupling moves r²SCAN's. The code is our DFT code, but for the crystal, the spin–orbit shifts and the glass's ε∞, which are VASP's. The optical permittivity is from r²SCAN in VASP.", "check_against_measurements": {"summary": "This method failed its check, against 20 barriers for holes by photoemission on MoS₂ and WS₂ of one or more layers. A change of insulator was 1.31 eV off (root mean square), where 0.5 was allowed and predicting no change gives 1.28. The values were 1.0 eV off, and the worst, one each of TiO₂ and ZnO, 2.5 eV. Three changes of channel on silica were 0.95 eV off, against 0.57. Six conduction edges by internal photoemission were from 0.4 eV too low to 1.4 eV too high. These figures are from before hydrogen was tethered to the anions in the melt. The channel's gap, which the barrier for electrons subtracts, is unchecked, as are the density, the permittivity and the bonds.", "properties": {}}, "caveats": ["The barriers rest on the dipoles of the film's faces, which the potential and the assumed amount of hydrogen set, and the standard errors leave that out. The potential feels no long-range field, and nothing keeps a film unpolarised. So a stack's barriers are for the film's middle, between faces whose own can differ by 2 eV. An insulator that is grown on a sheet may meet it quite differently, and its screening of the sheet's gap isn't included.", "A stack has a gap if r²SCAN gives it over 0.3 eV at its one k-point. The others are averaged in, and the mean is unsound if they are the majority.", "By our own rule, a cell is partly crystallised if its cations' strongest Bragg peak is over half a perfect crystal's. Glassy ones have 0.15 to 0.4 of it, and some lie between.", "The hybrid's gaps of these glasses can miss those of real films by about 2 eV either way. Silica's is 9.9 eV against a measured 8.9 (Afanas'ev and Stesmans, 2000).", "The quick quench leaves defects in some films, such as molecules of water, or silicon with under four anions."], "against_photoemission": "This very pair wasn't compared. In the check's TiO₂ on monolayer MoS₂, the barrier for holes is within 0.1 eV of one group's measured value. In the check's TiO₂ on multilayer MoS₂, the barrier for holes is 2.49 eV above one group's measured value. Those two groups' measurements conflict by about 2.5 eV, once the calculated change with thickness is allowed for. This design may miss by another amount.", "percent_of_stacks_with_a_gap": 100.0, "channel_gap_ev": 2.088, "values": {"electron_barrier_ev": 0.649, "hole_barrier_ev": 2.414, "insulator_gap_ev": 5.152, "density_g_cm3": 5.246, "optical_permittivity": 4.205}, "standard_errors_of_sampling": {"electron_barrier_ev": 0.102, "hole_barrier_ev": 0.108, "insulator_gap_ev": 0.103, "density_g_cm3": 0.046, "optical_permittivity": 0.071}, "standard_deviation_between_stacks_ev": 0.354, "with_the_glass_edges_from": {"r2scan": {"electron_barrier_ev": -0.138, "hole_barrier_ev": 1.624}, "hse06": {"electron_barrier_ev": 0.383, "hole_barrier_ev": 2.291}, "dielectric_dependent_pbe0_at_rest": {"electron_barrier_ev": 0.694, "hole_barrier_ev": 2.595}}, "partly_crystallised_but_counted_with_the_rest": {"stacks": "0 of 16", "cells_of_the_glass": "0 of 6"}, "estimate_for_four_sheets": {"how": "No such stack was calculated. Four free sheets' edges are placed by the potentials at their outermost sheet's atoms, in the monolayer's line-up. They are from a 6×6 k-mesh, which can widen the gap by about 0.1 eV.", "electron_barrier_ev": 0.657, "hole_barrier_ev": 2.954, "channel_gap_ev": 1.541}, "definitions": "The barrier for holes is the channel's valence edge less the insulator's, and that for electrons is the insulator's conduction edge less the channel's. By our own rule, the glass's valence edge passes over one filled level for every 20 anions, which in oxides usually puts it 0.2 to 0.7 eV under the highest, and with nitrogen can put it further. Its conduction edge passes over up to as many empty levels that are spread over fewer than ten atoms.", "run_times": ["r²SCAN and HSE06 on the channel in our DFT code, 2 runs (3 to 12 atoms): 8 to 30 s each on 16 vCPUs (AMD EPYC, Intel Xeon).", "melt, quench and vibrations of the glass with PET-MAD, 6 runs (104 atoms): 1,567 to 2,513 s each on 4 vCPUs (AMD EPYC).", "r²SCAN relaxation of the glass in our DFT code, 6 runs (104 atoms): 155 to 322 s each on 16 vCPUs (AMD EPYC, Intel Xeon).", "levels of the glass in our DFT code, once with HSE06 and twice with dielectric-dependent PBE0, 6 runs (104 atoms): 269 to 443 s each on 16 vCPUs (AMD EPYC, Intel Xeon).", "melt and quench of the film with PET-MAD, 16 runs (129 atoms): 1,943 to 2,705 s each on 4 vCPUs (AMD EPYC).", "relaxation of the sheet on the film with PET-MAD and D3, 16 runs (165 atoms): 451 to 727 s each on 4 vCPUs (AMD EPYC).", "r²SCAN+rVV10 relaxation of the stack in our DFT code, 16 runs (165 atoms): 68 to 344 s each on 16 vCPUs (AMD EPYC, Intel Xeon)."]}